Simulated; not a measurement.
{"formula": "Ca6ZrO8", "space_group": "Fm-3m", "property": "orbital make-up of the electronic states", "method": {"name": "r²SCAN, with Löwdin's projections of the states", "program": "our DFT code", "known_error": "In our tests on 61 crystals, our DFT code and VASP agreed within 0.05 eV on a centre and 1 point on a share nine times in ten, but another choice of orbitals often changes a share by 10 to 60% of itself, and typically moves a centre by 0.1 eV, or by 0.3 for an early metal's d and 0.7 for a metal's p."}, "notes": ["Our DFT code projects the states on free atoms' orbitals, made orthogonal by Löwdin's method, and our own script averages over energy, so counts and shares are approximate.", "A shell's centre is the mean energy of the middle 80% of its filled states, over all its element's atoms, and its marks are the means around their 10% and 90% points. Its count includes its share of the bonds, so a formally empty shell has one too.", "What a shell has below the lowest energy that is counted, as in the 2s bands of N, O and F, is left out, so its count can be short.", "Energies are from the valence-band top, and states are counted down to −12 eV. A shell may have gaps between its marks, so its centre is a mean and needn't be a level. Weight in a distant band can pull a mark far out, and the centre too.", "The shares of the highest filled and the lowest empty state are means over any states that are degenerate with them. Those within 0.3 eV can differ, since a flatter band nearby can outweigh that state.", "The rest of the states lies in shells that aren't named, such as most elements' outer s, or in no orbital, as between the atoms. Most metals' empty p shells aren't projected on, so their neighbours' counts and shares take in part of that weight.", "The empty d shell of Ca is projected on for the shares, and not for the counts.", "The d shell of Ca is wide enough to take in part of the neighbours' states, so its weight in the filled states can be too high.", "The remaining notes are on the crystal's structure and ground state.", "The gap in r²SCAN is typically 20 to 30% too narrow, by our tests."], "values": {"filled_shells": {"Zr 4d": {"electrons_per_atom": 1.9, "centre_eV": -2.19, "lower_mark_eV": -2.7, "upper_mark_eV": -1.6}, "O 2p": {"electrons_per_atom": 5.3, "centre_eV": -1.15, "lower_mark_eV": -2.2, "upper_mark_eV": -0.3}}, "shares_within_0.3_eV_of_the_valence_band_top_percent": {"O 2p": 94, "Ca 3d": 3, "the rest": 3}, "shares_within_0.3_eV_of_the_conduction_band_bottom_percent": {"Ca 3d": 69, "Zr 4d": 21, "O 2p": 7, "the rest": 3}, "shares_of_the_highest_filled_state_percent": {"O 2p": 98, "the rest": 2}, "shares_of_the_lowest_empty_state_percent": {"Ca 3d": 72, "Zr 4d": 20, "O 2p": 5, "the rest": 2}}, "structure": {"cell": {"a": 9.542}, "sites": [["Ca", "24d", 0, 0.25, 0.25], ["Zr", "4a", 0, 0, 0], ["O", "8c", 0.25, 0.25, 0.25], ["O", "24e", 0.2214, 0, 0]], "relaxed_in": "r²SCAN", "starting_structure": "a calculated one, made by putting other elements into a structure from the Materials Project or the Crystallography Open Database and relaxing it with the learned potential PET-OMat"}, "ground_state": {"method": "r²SCAN", "program": "our DFT code", "energy_above_hull_meV_per_atom": 16, "magnetic_order": "none"}, "run_times": {"this_property": ["Our DFT code, r²SCAN single point with density of states, 2 runs (15 atoms, 5×5×5 k-mesh, 10×10×10 k-mesh for the density of states): 7 to 8 s each on 16 vCPUs (AMD EPYC).", "Of these, the runs added for the analysis of the shells (methods run: r²SCAN) used 1.9 vCPU-minutes.", "Of these, the runs added for the analysis of the band edges (methods run: r²SCAN) used 2.1 vCPU-minutes.", "A calculation may also rest on runs that weren't added for it."]}}